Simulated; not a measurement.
{"formula": "PtAs2", "space_group": "Pa-3", "property": "the thermal expansion, the Grüneisen parameter, and the volume and bulk modulus when warm", "method": {"name": "quasi-harmonic phonons, starting from the crystal as relaxed in r²SCAN", "program": "The DFT code; the learned potential PET-OMAD; the learned potential PET-MAD; the learned potential PET-OMat", "settings": {"functional": "r2SCAN", "axes": false}, "run_in": "r²SCAN", "by_quantity": ["bulk modulus: r²SCAN, Reuss's bound at 300 K", "Grüneisen parameter, linear thermal expansion: r²SCAN, quasi-harmonic to first order, at 300 K", "heat capacity: r²SCAN, quasi-harmonic to first order, at constant pressure, with the electrons' part, if any, at 300 K", "mean linear thermal expansion: r²SCAN, quasi-harmonic to first order"], "in_general": "Phonons at a few wavevectors are calculated with the crystal pulled and pushed, after relaxing it in the chosen functional. Grüneisen's relation gives the expansion, at the volume of 0 K. Further anharmonicity and magnetic disorder are left out. For 50 simple crystals at 300 K, PBEsol and r²SCAN were typically 5–10% off measurement, and one time in ten a quarter off (Adachi, 2009; Corruccini and Gniewek, 1961; others). The DFT code gives the forces and stresses. Our own scripts take the compliance and the phonons by finite differences, and sum over the modes. Learned potentials, on structures that they relaxed, usually guide the choice of wavevectors and swelling.", "caveats": ["Learned potentials only chose its wavevectors and screened its stability.", "This first-order formula was chosen here over the full quasi-harmonic one because it matched measured expansions better, and this crystal may have been among those compared."]}, "caution": "Some of these results are doubtful; see the notes after them.", "values": {"mean_linear_thermal_expansion_at_300_K_by_r²SCAN_in_10⁻⁶/K": 6.9, "mean_linear_thermal_expansion_from_300_to_1000_K_by_r²SCAN_in_10⁻⁶/K": 7.3, "mean_Grüneisen_parameter_at_300_K_by_r²SCAN": 1.48, "thermal_pressure_coefficient_at_300_K_by_r²SCAN_in_MPa/K": 3.12, "Reuss_bulk_modulus_at_300_K_by_r²SCAN_in_GPa": "147.9 (and 152.7 at 0 K without vibrations)", "heat_capacity_at_constant_pressure_at_300_K_by_r²SCAN_in_J/(K·mol_of_atoms)": 23.3, "volume_at_300_K_with_vibrations_by_r²SCAN_in_Å³_per_atom": "18.22 (and 18.09 without them)", "mean_linear_thermal_expansion_at_300_K_in_the_full_quasi-harmonic_approximation_by_r²SCAN_in_10⁻⁶/K": 7.1, "share_of_the_positive_part_of_the_expansion_at_300_K_that_modes_with_a_negative_Grüneisen_parameter_cancel_by_r²SCAN_in_%": 0}, "structure": {"cell": {"a": 6.009}, "sites": [["Pt", "4a", 0, 0, 0], ["As", "8c", 0.384, 0.384, 0.384]], "relaxed_in": "r²SCAN", "starting_structure": "a measured one from the Crystallography Open Database"}, "notes_on_the_results": {"notes": ["Thermal expansion, quasi-harmonic to first order, in the DFT code with r²SCAN. The phonons are frozen waves at one special wavevector, in a supercell of 24 atoms, with the crystal pulled and pushed by up to 0.8%. The wavevectors were chosen by the learned potentials PET-OMAD and PET-MAD, which give 7.3 and 8.0 × 10⁻⁶/K for the mean coefficient, on structures that the potentials relaxed and DFT didn't. In our tests such a set typically missed a denser one's mean coefficient by 1%, and one time in ten by 4%.", "At 300 K the mean linear coefficient is 6.9 × 10⁻⁶/K. The mean coefficient is 4.0 at 100 K, 6.3 at 200 K, 7.2 at 400 K, 7.3 at 500 K, 7.4 at 700 K, 7.4 at 1000 K and 7.5 at 1300 K, and averages 7.3 from 300 to 1000 K. The modes and the stiffness are kept as at 0 K, so a real crystal's coefficient usually rises further when hot.", "At 300 K the coefficient is the mean Grüneisen parameter, 1.48, times the heat capacity, 2.11 J/(K cm³), over three times the bulk modulus, 150.6 GPa by Reuss's bound, all at the volume that zero-point motion gives at 0 K. The first two multiply to the thermal pressure coefficient, by which the pressure rises at fixed volume: 3.12 MPa/K. The full quasi-harmonic approximation, which lets the crystal soften as it swells and here, as a simplification, takes each frequency as a straight line in the strain, gives 7.1 × 10⁻⁶/K, and in insulators tends to overshoot.", "The lowest third of the modes, at 119 cm⁻¹ on average and with 72% of their kinetic energy on Pt, have a Grüneisen parameter of 1.26, and add 2.1 × 10⁻⁶/K to the mean coefficient. For the middle third (198 cm⁻¹, 82% on As) those are 1.62 and 2.5, and for the highest (263 cm⁻¹, 90% on As) 1.57 and 2.3. In our test, a finer set of wavevectors typically moved such a parameter by under 0.1, but by up to 0.4, and a frequency by up to 6%. No mode at these wavevectors has a negative Grüneisen parameter.", "Zero-point motion changes the static crystal's volume by +0.32%, and warming to 300 K by a further +0.41%, which makes 18.22 Å³ per atom. That takes the bulk modulus from the static crystal's 152.7 GPa to 147.9. The heat capacity at 300 K is 23.1 J/(K·mol of atoms) at constant volume, and 23.3 at constant pressure.", "The calculated modes' frequencies follow, in cm⁻¹ at the volume of 0 K, with each one's Grüneisen parameter under an even pressure in brackets. At M: 4 × 101 (1.11), 4 × 112 (1.15), 4 × 144 (1.52), 4 × 153 (1.00), 4 × 215 (1.97), 4 × 227 (1.93), 4 × 243 (1.84), 4 × 254 (1.64), 4 × 293 (1.21).", "In DFT the crystal is stable at the wavevectors that were calculated, near the volume that zero-point motion gives it, and hasn't been tested elsewhere. It is stable throughout the zone in the learned potentials PET-OMAD, PET-MAD and PET-OMat, on structures that the potentials relaxed and DFT didn't. Left out are defects, melting and other changes of phase, and any anharmonicity beyond the modes' shift with strain."], "on_the_method": {"caveats": ["The wavevectors were chosen by the learned potentials PET-OMAD and PET-MAD, which give 7.3 and 8.0 × 10⁻⁶/K for the mean coefficient, on structures that the potentials relaxed and DFT didn't. In our tests such a set typically missed a denser one's mean coefficient by 1%, and one time in ten by 4%.", "For the middle third (198 cm⁻¹, 82% on As) those are 1.62 and 2.5, and for the highest (263 cm⁻¹, 90% on As) 1.57 and 2.3. In our test, a finer set of wavevectors typically moved such a parameter by under 0.1, but by up to 0.4, and a frequency by up to 6%."]}}, "run_times": {"this_calculation": ["The learned potential PET-OMAD, relaxation, and quasi-harmonic phonons in supercells (12-atom unit cell): 92 s on 4 vCPUs (AMD EPYC).", "The learned potential PET-MAD, relaxation, and quasi-harmonic phonons in supercells (12-atom unit cell): 92 s on 4 vCPUs (AMD EPYC).", "The learned potential PET-OMat, relaxation, and quasi-harmonic phonons in supercells (12-atom unit cell): 87 s on 4 vCPUs (AMD EPYC).", "r²SCAN single point, 8 runs (12 atoms, 250 k-points): 14 to 21 s each on 4 vCPUs (AMD EPYC), summing to 2.3 min.", "r²SCAN single point, 10 runs (24 atoms, 126 k-points): 45 s to 1.7 min each on 16 vCPUs (AMD EPYC), summing to 11 min.", "Together these used 3.3 vCPU-hours."]}}